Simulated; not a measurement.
{"formula": "CuRh2S4", "space_group": "Fd-3m", "property": "sound speeds, the Debye temperature, and rough estimates of the thermal conductivity", "method": {"name": "Christoffel's equation for sound, starting from the crystal as relaxed in r²SCAN", "program": "VASP 6.6.1", "run_in": "r²SCAN", "by_quantity": ["Debye temperature, longitudinal speed of sound, transverse speed of sound: r²SCAN, from the elastic constants"], "in_general": "The elastic constants, from strained cells in the ground state's own method, give the speeds and the Debye temperature. Cahill's model gives the conductivity of a glass, and Slack's formula a rough one for the crystal, with no scattering calculated and the anharmonicity guessed from Poisson's ratio. In our test on 51 measured crystals, with r²SCAN's elastic constants, Slack's was typically off by a factor of 2.6, either way. The ground state's own program gives the stresses. Our own scripts fit the elastic constants to them, and apply the published formulas."}, "values": {"longitudinal_sound_speed_of_a_polycrystal_in_km/s": 5.49, "shear_sound_speed_of_a_polycrystal_in_km/s": 2.56, "Debye_mean_of_the_sound_speeds_in_km/s": 2.88, "highest_sound_speed_in_any_direction_in_km/s": 5.68, "lowest_sound_speed_in_any_direction_in_km/s": 2.38, "acoustic_impedance_of_a_polycrystal_in_MRayl": 30.8, "Debye_temperature_from_the_elastic_constants_in_K": 334, "least_lattice_thermal_conductivity_at_300_K_by_Cahill's_model_in_W/(m_K)": 0.81, "lattice_thermal_conductivity_at_300_K_by_Slack's_formula_in_W/(m_K)": null}, "structure": {"origin_choice": 2, "cell": {"a": 9.806}, "sites": [["Cu", "8a", 0.125, 0.125, 0.125], ["Rh", "16d", 0.5, 0.5, 0.5], ["S", "32e", 0.2589, 0.2589, 0.2589]], "relaxed_in": "r²SCAN", "starting_structure": "a measured one from the Crystallography Open Database"}, "notes_on_the_results": {"notes": ["Sound, from the elastic constants by VASP's r²SCAN: in a polycrystal 5.49 km/s lengthwise and 2.56 in shear, from a bulk modulus of 120 GPa, a shear modulus of 36.7 GPa and a density of 5.60 g/cm³. Its acoustic impedance is 30.8 MRayl.", "The three waves' speeds in km/s are 5.68, 2.38 and 2.38 along a. Over all directions they range from 2.38 to 5.68.", "Debye temperature: 334 K, from a mean speed of 2.88 km/s, which is over the single crystal's directions and weights the slowest waves most.", "Cahill's model gives 0.81 W/(m K) at 300 K for the conductivity that its lattice would have as a glass, which is roughly the least that it could have.", "In r²SCAN it is a metal, whose electrons carry and scatter heat, so Slack's estimate is left out."]}, "run_times": {"this_calculation": ["The learned potential PET-OMat, finite-difference Hessian to precondition DFT's relaxation, 2 runs (14 atoms): 9 to 10 s each on 4 vCPUs (Intel Xeon).", "VASP, r²SCAN relaxation in a fixed cell for the elastic constants, 2 runs (14 atoms, 9×9×9 k-mesh, 3 steps): 20 to 21 min each on 32 vCPUs (AMD EPYC).", "Together these used 22 vCPU-hours."]}}